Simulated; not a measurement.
{"formula": "Hf2VPt9", "space_group": "P4/mmm", "property": "plasma frequency and Fermi velocity", "method": {"name": "r²SCAN", "program": "The DFT code and BoltzTraP2 26.3.1", "known_error": "In our tests on 28 metals, its plasma frequencies missed the measured ones by 13% in the median and were mostly too high, most of all in the magnets Fe and FeSn, at 1.7 and 2.6 times the measured."}, "notes": ["These are the figures of the magnetic order that is given, and can change much with that order.", "The remaining notes are on the crystal's structure and ground state.", "r²SCAN can give a metal moments that are too large, or that the real one lacks, and can choose the wrong order."], "caution": "Some of these results are doubtful; see the notes after them.", "values": {"plasma_frequency_eV": null, "rms_fermi_velocity_1e5_m_per_s": null, "resistivity_times_mean_free_path_1e-16_ohm_m2": null, "spin_polarisation_of_current_percent": null}, "structure": {"cell": {"a": 3.977, "c": 11.913}, "sites": [["Hf", "2g", 0, 0, 0.3294], ["V", "1a", 0, 0, 0], ["Pt", "1c", 0.5, 0.5, 0], ["Pt", "2e", 0, 0.5, 0.5], ["Pt", "2h", 0.5, 0.5, 0.3316], ["Pt", "4i", 0, 0.5, 0.1625]], "relaxed_in": "r²SCAN", "starting_structure": "a calculated one from the Alexandria database"}, "ground_state": {"method": "r²SCAN", "program": "dft", "energy_above_hull_meV_per_atom": 12, "magnetic_order": "ferromagnetic", "kind_of_order_is_decided_in_this_method": false}, "notes_on_the_results": {"notes": ["The sums over the Fermi surface are at 300 K, without spin–orbit coupling. The plasma frequency is Drude's, unscreened. All electrons are taken to have one mean free path λ, which isn't calculated. Correlations that make electrons heavier are left out. The figures below failed a check, so they are only a guide, and aren't given as values.", "The plasma frequency is 3.12 eV in the ab plane and 2.47 along c, with a root mean square of 2.92. The root-mean-square velocity is 3.73 × 10⁵ m/s.", "The resistivity times λ is 22.7 × 10⁻¹⁶ Ω m² in the ab plane and 33.8 along c, with a harmonic mean of 25.5.", "The mean plasma frequency is 2.07 eV for the majority spin and 2.06 eV for the minority spin, which add in squares. In these sums the two spins have 0.24 and 0.13 states per eV and atom, with root-mean-square velocities of 3.26 and 4.50 × 10⁵ m/s. With one relaxation time, the current's spin polarisation is 1%, in favour of the majority spin.", "These figures fail our check of the slopes at some points, where the interpolated ones are about 8% too shallow.", "The remaining notes are on the crystal's structure and ground state.", "The magnetic order is undecided, since the lowest states are too close to rank with confidence."]}, "run_times": {"this_property": ["r²SCAN single point with band energies, 57 runs (12 atoms, 648 k-points, spin-polarised): from 25 s (bands at 126 k-points) to 1.8 min (bands at 320 k-points) on 16 vCPUs, summing to 52 min.", "BoltzTraP2, band interpolation and Boltzmann transport, 5 runs (12 atoms, 21 bands): from 6 s (56 irreducible k-points) to 44 s (1,791 irreducible k-points) on 4 vCPUs (AMD EPYC), summing to 89 s.", "BoltzTraP2, band interpolation and Boltzmann transport, 2 runs (12 atoms, 21 bands): 2.2 min (4,608 irreducible k-points) and 19 min (12,716 irreducible k-points) on 32 vCPUs (AMD EPYC).", "Together these used 25 vCPU-hours."]}}